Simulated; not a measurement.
{"formula": "Cs2LiVSe4", "space_group": "Fddd", "property": "effective masses", "method": {"name": "r²SCAN+rVV10 without spin–orbit coupling or phonons, as the bare bands' conductivity masses, averaged over each edge's carriers at 300 K", "program": "The DFT code and BoltzTraP2 26.3.1", "known_error": "In our tests against HSE06 with spin–orbit coupling, r²SCAN's mean masses were 8% off for the electrons of 12 semiconductors and 13% off for the holes of nine, which were mostly too light."}, "notes": ["A carrier's mass is the harmonic mean over directions.", "The distance to the next band is the least at one k-point, among the states within 0.1 eV of the edge.", "The remaining notes are on the crystal's structure and ground state.", "The gap in r²SCAN+rVV10 is typically 20 to 30% too narrow, by our tests."], "values": {"electron_mass_mₑ": 1.9, "electron_masses_by_direction_mₑ": {"along a": 1.2, "along b": 2.2, "along c": 3.6}, "electron_density_of_states_mass_mₑ": 2.5, "effective_density_of_conduction_states_at_300_K_per_cm3": 9.6e+19, "conduction_bottom_at": "Γ", "distance_to_the_next_conduction_band_eV": 0.0, "hole_mass_mₑ": 1.9, "hole_masses_by_direction_mₑ": {"along a": 1.1, "along b": 2.0, "along c": 3.9}, "hole_density_of_states_mass_mₑ": 4.2, "effective_density_of_valence_states_at_300_K_per_cm3": 2.1e+20, "valence_top_at": "Γ", "distance_to_the_next_valence_band_eV": 0.0}, "structure": {"origin_choice": 2, "cell": {"a": 6.015, "b": 13.894, "c": 24.967}, "sites": [["Cs", "16g", 0.125, 0.125, 0.3014], ["Li", "8a", 0.125, 0.125, 0.125], ["V", "8b", 0.125, 0.125, 0.625], ["Se", "32h", 0.0963, 0.2804, 0.8229]], "relaxed_in": "r²SCAN+rVV10", "starting_structure": "a calculated one from the Alexandria database"}, "ground_state": {"method": "r²SCAN+rVV10", "program": "dft", "energy_above_hull_meV_per_atom": 0, "magnetic_order": "none"}, "run_times": {"this_property": ["r²SCAN+rVV10 single point with band energies, 5 runs (16 atoms, 20 k-points): from 12 s (bands at 22 k-points) to 56 s (bands at 320 k-points) on 16 vCPUs (Intel Xeon), summing to 2.5 min.", "BoltzTraP2, band interpolation and Boltzmann transport (16 atoms, 9 bands, 205 irreducible k-points): 4 s on 4 vCPUs (AMD EPYC).", "Together these used 41 vCPU-minutes."]}}